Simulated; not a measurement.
{"formula": "Co8Sn", "space_group": "I4/mmm", "property": "relaxed structure and formation energy", "method": {"name": "r²SCAN", "program": "dft", "known_error": "On magnetic metals in our tests, it missed measured formation enthalpies by 0.08 eV per atom and volumes by 2% on average. Its competing phases and elements may have used any of our builds. Put on one zero, their energies agreed within 0.13 meV per atom in nine of ten, but about one magnetic run in fifty ended in another state."}, "notes": ["A learned potential took the relaxation's first steps, and DFT finished it. No distortion of lower symmetry was looked for, except any that an order of spins or orbitals brings, so the crystal may be unstable against one.", "The values with spin–orbit coupling rest on a further run, with no atom moved and the spins started along c. All the others leave it out.", "The hull is built from a list of measured and predicted phases of these elements, in the same method. Most of those were relaxed by a learned potential and then loosely by DFT, which in a few left the potential's cell as it was.", "In our tests the cohesive energies of 22 transition metals missed by 0.4 eV per atom on average, and a compound carries its elements' errors in proportion.", "The states at the Fermi level are averaged over about 0.1 eV.", "A label such as Co1 counts that element's sites, in the structure's order.", "The formation energy is relative to ferromagnetic fcc Co (lower in r²SCAN than its usual form) and grey Sn.", "Our list of phases has no other structure of this formula, so none was compared.", "r²SCAN puts the magnetic metals Cr, Fe and Co too low in energy beside many of their compounds, so one that has been made can seem unstable, most of all where that element is among its competing phases. In our tests, the formation energies of CoSb, Co₂P, Zr₂Co, HfCo₂, FeGe, FeSi and Cr₃Si lay about 0.1 to 0.2 eV per atom above measured ones, but those of Pt's alloys with Cr or Fe (CrPt₃, FePt, FePt₃ and Fe₃Pt) lay about as far below. r²SCAN puts grey tin, the reference for Sn, about 0.1 eV per atom too far below white tin, the metal (against the real difference in Mehl et al., arXiv:2010.07168). So a metal's formation energy can be about 0.1 eV too high for each Sn atom, as our fit to measured intermetallics also finds, with a wide scatter. That changes its energy above the hull only where elemental Sn is a competing phase.", "r²SCAN can give a metal moments that are too large, or that the real one lacks, and can choose the wrong order."], "structure": {"cell": {"a": 7.672, "c": 3.625}, "sites": [["Co", "8h", 0.3213, 0.3213, 0], ["Co", "8i", 0.3448, 0, 0], ["Sn", "2a", 0, 0, 0]], "relaxed_in": "r²SCAN", "before_relaxation": {"source": "a calculated one from the Alexandria database", "space_group": "I4/mmm", "cell": {"a": 7.669, "c": 3.632}, "sites": [["Co", "8h", 0.3206, 0.3206, 0], ["Co", "8i", 0.3459, 0, 0], ["Sn", "2a", 0, 0, 0]]}}, "values": {"formation_energy_eV_per_atom": 0.096, "energy_above_hull_meV_per_atom": 96, "cohesive_energy_eV_per_atom": 4.47, "band_gap_eV": 0.0, "states_at_fermi_level_per_eV_per_atom": 0.53, "unenhanced_sommerfeld_coefficient_mJ_per_K2_per_mol_of_atoms": 1.25, "density_g_per_cm3": 9.19, "volume_Å3_per_atom": 11.85, "magnetic_order": "ferromagnetic", "kind_of_order_is_decided_in_this_method": true, "net_moment_μB_per_formula_unit": 14.19, "formation_energy_with_spin_orbit_eV_per_atom": 0.096, "band_gap_with_spin_orbit_eV": 0.0, "states_at_fermi_level_with_spin_orbit_per_eV_per_atom": 0.56, "dimensions_of_bonding": 3, "is_polar": false, "nearest_neighbours_Å": {"Co–Co": 2.38, "Co–Sn": 2.65}, "neighbours": {"Co1": "10 Co at 2.38 to 2.74 Å and 2 Sn at 2.65 Å [cuboctahedron]", "Co2": "11 Co (1 at 2.38, 6 at 2.47 and 4 at 2.61 Å) and 1 Sn at 2.65 Å [cuboctahedron]", "Sn": "12 Co at 2.65 Å [cuboctahedron]"}, "shortest_distances_of_other_pairs_Å": {"Sn–Sn": 3.63}, "lowest_mixture_of_other_formulas": [{"formula": "Co", "share_of_atoms": 0.889}, {"formula": "Sn", "share_of_atoms": 0.111}], "energy_above_that_mixture_meV_per_atom": 96}, "run_times": {"relaxation_and_ground_state": ["The learned potential PET-OMat, first guess at the structure, which DFT may not use (9 atoms): 9 s on 4 vCPUs (AMD EPYC).", "r²SCAN single point, 15 runs: from 10 s (9 atoms, 320 k-points, light settings) to 2.4 min (9 atoms, 900 k-points, spin-polarised) on 4 vCPUs, summing to 7.9 min.", "r²SCAN relaxation, 5 runs (spin-polarised): from 33 s (9 atoms, 1,029 k-points, 7 steps) to 55 s (18 atoms, 180 k-points, 7 steps) on 4 vCPUs, summing to 3.8 min.", "r²SCAN relaxation (36 atoms, 5×5×5 k-mesh, spin-polarised, 6 steps): 5 s on one H100 GPU.", "r²SCAN single point with band energies (9 atoms, 1,029 k-points, bands at 229 k-points, spin-polarised): 43 s on 4 vCPUs (Intel Xeon 6975P-C).", "r²SCAN single point with density of states (9 atoms, 192 k-points, 1,536-point k-mesh for the density of states, spin-polarised): 41 s on 4 vCPUs (Intel Xeon Platinum 8488C).", "r²SCAN+SOC single point with density of states (9 atoms, 192 k-points, 1,536-point k-mesh for the density of states): 9.8 min on 4 vCPUs (Intel Xeon Platinum 8488C).", "Together these used 92 vCPU-minutes and 5 s of an H100."]}}